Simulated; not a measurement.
{"series": "cyclo[C(CH)CHCHCHCH]* → cyclo[CCHCHCHCH]* + CH*, on the clean faces of conductors", "what_changes": "the face", "about": "These values are gathered from the members' own records, and the series may have further members that aren't given here. A pair of members is compared in the methods that have both. The methods disagree on it if two put it in opposite orders, each by more than any stated margin, and it's otherwise too close to tell if one is within that margin. Signs are counted likewise. A percentage is null where the mean size is within the margin. Agreement between methods doesn't show that they're right.", "quantities": [{"quantity": "the reaction's energy, in eV", "methods_and_checks": ["Plane-wave PAW DFT. rev-vdW-DF2 made the structures and vibrations, from starts that learned potentials proposed, and r²SCAN+rVV10, optB88-vdW and RPBE are single points on those structures. optB88-vdW is close kin to rev-vdW-DF2, so their agreement shows little, and RPBE has no dispersion, so it binds large fragments too weakly. A star marks what is adsorbed. Each fragment is alone in its cell on a clean face, where a film that grows is crowded and rough. Energies are electronic, with no zero-point energy unless they say so. Against 9 binding energies of H, O and small molecules on Ru, Rh and Ir, derived from measurements, the mean absolute error was 0.33 eV (29% of the mean size) in rev-vdW-DF2, 0.49 (43%) in r²SCAN+rVV10, 0.33 (29%) in optB88-vdW and 0.29 (25%) in RPBE. In rev-vdW-DF2, all of them were too strong. RPBE's error is mostly that of NH₃ and two alkanes, which it binds too weakly or not at all. In rev-vdW-DF2, 7 differences between them of over 0.2 eV (0.61 on average) were 25% off, and 100% had the right sign. So rev-vdW-DF2 missed our pass mark (0.2 eV and 25%, with differences under 50% off and 85% right in sign). Trends between faces are barely tested. No measured case had a halogen, a precursor or a large ligand, or was on Mo or a compound."], "members": [{"member": "HfSi(210)", "rev-vdW-DF2": -0.29, "r²SCAN+rVV10": -0.37, "optB88-vdW": -0.29, "RPBE": -0.24}, {"member": "δ-Ni₂Si(100)", "rev-vdW-DF2": 0.91, "r²SCAN+rVV10": 0.86, "optB88-vdW": 0.97, "RPBE": 1.0}], "agreement": {"margin": 0.05, "all methods but RPBE": {"on_each_member's_sign": {"agree": 2, "disagree": 0}, "on_each_pair's_order": {"agree": 1, "disagree": 0}}, "all methods": {"on_each_member's_sign": {"agree": 2, "disagree": 0}, "on_each_pair's_order": {"agree": 1, "disagree": 0}}, "r²SCAN+rVV10 against rev-vdW-DF2": {"on_each_member's_sign": {"agree": 2, "disagree": 0}, "on_each_pair's_order": {"agree": 1, "disagree": 0}, "mean_difference": -0.065, "mean_absolute_difference_as_percent_of_the_mean_size": 10.8, "mean_absolute_difference_in_changes_between_members_as_percent_of_their_mean_size": 2.5}, "optB88-vdW against rev-vdW-DF2": {"on_each_member's_sign": {"agree": 2, "disagree": 0}, "on_each_pair's_order": {"agree": 1, "disagree": 0}, "mean_difference": 0.03, "mean_absolute_difference_as_percent_of_the_mean_size": 5.0, "mean_absolute_difference_in_changes_between_members_as_percent_of_their_mean_size": 5.0}, "RPBE against rev-vdW-DF2": {"on_each_member's_sign": {"agree": 2, "disagree": 0}, "on_each_pair's_order": {"agree": 1, "disagree": 0}, "mean_difference": 0.07, "mean_absolute_difference_as_percent_of_the_mean_size": 11.7, "mean_absolute_difference_in_changes_between_members_as_percent_of_their_mean_size": 3.3}}}, {"quantity": "the barrier, as the rise from the reactants to the highest of them, the top and the products, in eV", "methods_and_checks": ["Plane-wave PAW DFT. rev-vdW-DF2 made the structures and vibrations, from starts that learned potentials proposed, and r²SCAN+rVV10, optB88-vdW and RPBE are single points on those structures. optB88-vdW is close kin to rev-vdW-DF2, so their agreement shows little, and RPBE has no dispersion, so it binds large fragments too weakly. A star marks what is adsorbed. Each fragment is alone in its cell on a clean face, where a film that grows is crowded and rough. Energies are electronic, with no zero-point energy unless they say so. Against 15 barriers of small molecules on Ru, Rh, Ir and NiAl, derived from measurements (three are those of functionals that match molecular beams, one of them RPBE), the mean absolute error was 0.41 eV (46% of the mean size) in rev-vdW-DF2, 0.50 (55%) in r²SCAN+rVV10, 0.35 (39%) in optB88-vdW and 0.16 (18%) in RPBE. On average rev-vdW-DF2 put the 7 from the gas 0.56 eV (77%) too low, the 5 splittings on the surface 0.29 eV (31%) too low and the 3 recombinations 0.28 eV (22%) too high. In rev-vdW-DF2, 29 differences between them of over 0.2 eV (0.87 on average) were 58% off, and 86% had the right sign. So rev-vdW-DF2 missed our pass mark (0.2 eV and 25%, with differences under 50% off and 85% right in sign). RPBE met it. Trends between faces are barely tested. No measured case had a halogen, a precursor or a large ligand, or was on Mo or a silicide."], "members": [{"member": "HfSi(210)", "rev-vdW-DF2": 1.56, "r²SCAN+rVV10": 1.59, "optB88-vdW": 1.63, "RPBE": 1.67}, {"member": "δ-Ni₂Si(100)", "rev-vdW-DF2": 1.98, "r²SCAN+rVV10": 2.12, "optB88-vdW": 2.02, "RPBE": 2.08}], "agreement": {"margin": 0.05, "all methods but RPBE": {"on_each_member's_sign": {"agree": 2, "disagree": 0}, "on_each_pair's_order": {"agree": 1, "disagree": 0}}, "all methods": {"on_each_member's_sign": {"agree": 2, "disagree": 0}, "on_each_pair's_order": {"agree": 1, "disagree": 0}}, "r²SCAN+rVV10 against rev-vdW-DF2": {"on_each_member's_sign": {"agree": 2, "disagree": 0}, "on_each_pair's_order": {"agree": 1, "disagree": 0}, "mean_difference": 0.085, "mean_absolute_difference_as_percent_of_the_mean_size": 4.8, "mean_absolute_difference_in_changes_between_members_as_percent_of_their_mean_size": 26.2}, "optB88-vdW against rev-vdW-DF2": {"on_each_member's_sign": {"agree": 2, "disagree": 0}, "on_each_pair's_order": {"agree": 1, "disagree": 0}, "mean_difference": 0.055, "mean_absolute_difference_as_percent_of_the_mean_size": 3.1, "mean_absolute_difference_in_changes_between_members_as_percent_of_their_mean_size": 7.1}, "RPBE against rev-vdW-DF2": {"on_each_member's_sign": {"agree": 2, "disagree": 0}, "on_each_pair's_order": {"agree": 1, "disagree": 0}, "mean_difference": 0.105, "mean_absolute_difference_as_percent_of_the_mean_size": 5.9, "mean_absolute_difference_in_changes_between_members_as_percent_of_their_mean_size": 2.4}}}]}